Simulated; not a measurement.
{"formula": "KNaI2", "space_group": "R-3m", "property": "spin–orbit splittings at the band edges", "method": {"name": "r²SCAN with spin–orbit coupling", "program": "dft", "known_error": "In our tests on 11 semiconductors with no atom heavier than tellurium, r²SCAN's split-off energies were typically 5% under the measured ones (in Carrier and Wei, arXiv:cond-mat/0403409), while its gaps are usually too narrow, and its spin splittings have had only one test against measurement (Sakano et al., arXiv:1205.3005)."}, "notes": ["The bands, and so the gap, were made self-consistent with spin–orbit coupling, with no atom moved.", "The crystal has an inversion, which with time reversal keeps every level twofold, so no band's spins are split.", "The remaining notes are on the crystal's structure and ground state.", "The gap of a halide in r²SCAN+rVV10 is typically 25 to 35% too narrow, by our tests.", "With spin–orbit coupling a gap in r²SCAN+rVV10 is usually too narrow, so it needn't be nearer the real one than the gap without."], "structure": {"cell": {"a": 4.712, "c": 23.468}, "sites": [["K", "3a", 0, 0, 0], ["Na", "3b", 0, 0, 0.5], ["I", "6c", 0, 0, 0.2419]], "relaxed_in": "r²SCAN+rVV10", "starting_structure": "a calculated one from the Alexandria database"}, "values": {"r²SCAN_gap_without_the_coupling_eV": 4.55, "r²SCAN_gap_with_the_coupling_eV": 4.22, "valence_top_at": "Γ", "conduction_bottom_at": "Γ", "valence_spin_splitting_meV": 0, "valence_spin_splitting_coefficient_α_eV_Å": 0, "conduction_spin_splitting_meV": 0, "conduction_spin_splitting_coefficient_α_eV_Å": 0}, "ground_state": {"method": "r²SCAN+rVV10", "program": "dft", "energy_above_hull_meV_per_atom": 9, "magnetic_order": "none"}, "notes_on_the_results": {"notes": ["Without the coupling, the valence edge at Γ has three levels within 9.6 meV. With it, the second pair of levels there lies 7.5 meV lower than the first, and the third 359 meV lower. The closest fit to one threefold level has a split-off energy of 355 meV. That doesn't count as a value, since without the coupling another level lies 333 meV lower, and the coupling here may be strong enough to mingle the two.", "Without the coupling, the conduction edge isn't a threefold level that lies clear of the other bands, so it gets no split-off energy."]}, "run_times": {"this_property": ["r²SCAN single point, 2 runs (4 atoms): 6 s (64 k-points) and 6 s (256 k-points) on 4 vCPUs (Intel Xeon).", "r²SCAN single point with band energies, 2 runs (4 atoms, 64 k-points): 6 s (bands at 48 k-points) and 6 s (bands at 3 k-points) on 4 vCPUs (Intel Xeon).", "r²SCAN+SOC single point with band energies (4 atoms, 64 k-points, with a search for the band edges over many further k-points): 10 s on 16 vCPUs (Intel Xeon).", "Together these used 4.3 vCPU-minutes."]}}